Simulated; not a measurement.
{"formula": "Rb3Co2H9", "space_group": "P6_3/mmc", "property": "electric field gradients and quadrupole couplings", "method": {"name": "r²SCAN", "program": "dft", "known_error": "In our tests on 74 crystals, 83 quadrupole couplings of various elements lay typically 10% from the measured ones, and within 25% four times in five, though small ones can be far off."}, "notes": ["The gradients are for atoms at rest. Vzz is the tensor's principal value of largest size. A coupling is the size of eQVzz/h, for the isotope's tabulated quadrupole moment Q (Stone, IAEA, INDC(NDS)-0833, 2021). A site's number counts its element's sites in the structure's order.", "Our tests had no ²H.", "The remaining notes are on the crystal's structure and ground state.", "The gap in r²SCAN is typically 20 to 30% too narrow, by our tests."], "structure": {"cell": {"a": 5.845, "c": 14.08}, "sites": [["Rb", "2b", 0, 0, 0.25], ["Rb", "4f", "1/3", "2/3", 0.0847], ["Co", "4f", "1/3", "2/3", 0.6712], ["H", "6h", 0.5418, 0.0836, 0.25], ["H", "12k", 0.2175, 0.435, 0.605]], "relaxed_in": "r²SCAN", "starting_structure": "a guess, made by putting other elements into a known structure and scaling its cell"}, "values": {"sites": {"Rb1": {"Vzz_1e21_V_per_m2": 5.69, "asymmetry": 0.0, "isotope": "87Rb", "quadrupole_coupling_size_MHz": 18.4, "highest_NQR_line_MHz": 9.19}, "Rb2": {"Vzz_1e21_V_per_m2": 0.034, "asymmetry": 0.0, "isotope": "87Rb", "quadrupole_coupling_size_MHz": 0.11, "highest_NQR_line_MHz": 0.055}, "Co": {"Vzz_1e21_V_per_m2": 0.23, "asymmetry": 0.0, "Vzz_axis": "along c", "isotope": "59Co", "quadrupole_coupling_size_MHz": 2.36, "highest_NQR_line_MHz": 0.506}, "H1": {"Vzz_1e21_V_per_m2": -0.63, "asymmetry": 0.38, "isotope": "2H", "quadrupole_coupling_size_MHz": 0.043, "highest_NQR_line_MHz": 0.037}, "H2": {"Vzz_1e21_V_per_m2": 1.21, "asymmetry": 0.02, "isotope": "2H", "quadrupole_coupling_size_MHz": 0.084, "highest_NQR_line_MHz": 0.063}}}, "ground_state": {"method": "r²SCAN", "program": "dft", "energy_above_hull_meV_per_atom": 0, "magnetic_order": "none"}, "notes_on_the_results": {"notes": ["By Löwdin's projections, Co's d orbitals hold 7.90 electrons, and dxy + dx²−y² − (dxz + dyz)/2 − dz² is +0.25, with z along the axis of Vzz. These counts move charge from anions to cations, so they compare only between sites with like neighbours, and to about 0.03 electron. A positive imbalance makes Vzz more positive, but uneven p orbitals, which aren't counted, often outweigh it."]}, "run_times": {"this_property": ["r²SCAN single point with electric field gradients (28 atoms, 147 k-points): 20 s on 4 vCPUs (Intel Xeon).", "r²SCAN single point (28 atoms, 147 k-points): 43 s on 4 vCPUs (Intel Xeon).", "Together these used 4.2 vCPU-minutes."]}}